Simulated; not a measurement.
{"formula": "ScZn3", "space_group": "Pnma", "property": "electric field gradients and quadrupole couplings", "method": {"name": "r²SCAN", "program": "dft", "known_error": "In our tests on 74 crystals, 83 quadrupole couplings of various elements lay typically 10% from the measured ones, and within 25% four times in five, though small ones can be far off."}, "notes": ["The gradients are for atoms at rest. Vzz is the tensor's principal value of largest size. A coupling is the size of eQVzz/h, for the isotope's tabulated quadrupole moment Q (Stone, IAEA, INDC(NDS)-0833, 2021). A site's number counts its element's sites in the structure's order."], "caution": "Some of these results are doubtful; see the notes after them.", "structure": {"cell": {"a": 6.467, "b": 4.158, "c": 9.636}, "sites": [["Sc", "4c", 0.2184, 0.25, 0.1673], ["Zn", "4c", 0.0778, 0.25, 0.8475], ["Zn", "4c", 0.2906, 0.25, 0.4594], ["Zn", "4c", 0.4617, 0.25, 0.9024]], "relaxed_in": "r²SCAN", "starting_structure": "a calculated one from the Alexandria database"}, "values": {"sites": {"Sc": {"Vzz_1e21_V_per_m2": 1.23, "asymmetry": 0.23, "Vzz_axis": "at 63° to its shortest bond (to Zn)", "isotope": "45Sc", "quadrupole_coupling_size_MHz": 6.53, "highest_NQR_line_MHz": 1.39}, "Zn1": {"Vzz_1e21_V_per_m2": 2.88, "asymmetry": 0.85, "isotope": "67Zn", "quadrupole_coupling_size_MHz": 8.48, "highest_NQR_line_MHz": 2.3}, "Zn2": {"Vzz_1e21_V_per_m2": 3.66, "asymmetry": 0.68, "isotope": "67Zn", "quadrupole_coupling_size_MHz": 10.8, "highest_NQR_line_MHz": 3.02}, "Zn3": {"Vzz_1e21_V_per_m2": -2.35, "asymmetry": 0.87, "isotope": "67Zn", "quadrupole_coupling_size_MHz": 6.93, "highest_NQR_line_MHz": 1.87}}}, "ground_state": {"method": "r²SCAN", "program": "dft", "energy_above_hull_meV_per_atom": 0, "magnetic_order": "none"}, "notes_on_the_results": {"notes": ["At Zn1, Zn2 and Zn3, a coarser mesh of k-points may change the gradient by up to a quarter, or by 0.04 × 10²¹ V/m² where it is small.", "Where the asymmetry is near 1, Vzz's sign and axis say little.", "The remaining notes are on the crystal's structure and ground state.", "Learned potentials relaxed some other structures of this formula and put them higher, and DFT didn't calculate them, so one may still be lower."]}, "run_times": {"this_property": ["r²SCAN single point with electric field gradients, 2 runs (16 atoms): 14 s (336 k-points) and 24 s (770 k-points) on 16 vCPUs (AMD EPYC)."]}}